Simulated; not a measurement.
{"material": "amorphous Si₈₂Al₁₈ oxynitride with 23% N", "family": "silicate glasses and oxynitrides", "design": {"base": "Si", "second": "Al", "second_percent": 18, "third": null, "third_percent": 0, "fourth": null, "fourth_percent": 0, "nitrogen": 23}, "nominal_atomic_percent": {"Al": 6.63, "N": 14.52, "O": 48.62, "Si": 30.22}, "method": "One cell of this glass, which learned potentials quenched from the melt and DFT then relaxed. One cell's values scatter about the glass's. Springs kept the hot anions from pairing. So fast a quench leaves more disorder than a real glass has, and the composition may really crystallise or unmix. VASP then calculated the cells in r²SCAN+rVV10 at one k-point, without spin. A cell counts as relaxed if no force is over 0.15 eV/Å. A learned potential proposes how the ions follow a strain or a field, and directions in which it slides are pinned. That can leave one cell's modulus a fifth too high. The moduli are Voigt's averages, an upper bound. Neighbours are counted within 1.32 times the cation's usual distance to its three nearest anions, and their means are over the cations. The mean bond length averages each kind of bond's median. The formation energy is from the elements' crystals and molecules, whose runs had their own cutoff and k-meshes, with no correction. The electrons' responses are plain r²SCAN's. The spectrum is of independent electrons on a finer mesh, with the empty bands raised by HSE06's shift. Tauc's line is fitted where α is 30,000 to 200,000 per cm, and no gap is given where it ends well below the cells' lowest transitions. The index is at 633 nm, from ε∞ in a finite field, with that spectrum's dispersion.", "check_against_measurements": {"summary": "Against measurements on dense films and bulk glasses of oxides and oxynitrides, this method's mean error, and its root-mean-square error in a change, were: density 1% low and 5% (45 cases); Young's modulus 18% low and 21% (29 cases); index 1% high and 3% (34 cases); dielectric constant κ 3% low and 37% (76 cases); Tauc gap 13% low and 23% (31 cases, and 1 with no value). Over amorphous materials of all sorts, they were 1% high and 2% for 50 bond lengths, and 1% high and 13% for 53 coordination numbers. No formation energy or thermal conductivity was compared.", "properties": {"density": {"bar": "met", "least_change_taken_as_resolved": "12%"}, "Young's modulus": {"bar": "missed, with an error in a change of 21% (23% among films), against a bar of 11% and 64% for predicting no change", "least_change_taken_as_resolved": "26%"}, "refractive index": {"bar": "missed, with an error in a change of 4.1% among films, against a bar of 3.5% and 19% for predicting no change", "least_change_taken_as_resolved": "7%"}, "dielectric constant κ": {"bar": "missed, with an error in a change of 37% (45% among films), against a bar of 15% and 90% for predicting no change", "least_change_taken_as_resolved": "57%"}, "Tauc gap": {"bar": "missed, with an error in a change of 23%, against a bar of 9% and 39% for predicting no change", "least_change_taken_as_resolved": "26%"}, "mean bond length": {"bar": "missed, with an error in a change of 2.7% among films, against a bar of 2% and 22% for predicting no change", "least_change_taken_as_resolved": "4%"}, "mean coordination number": {"bar": "missed, with an error in a change of 13% (15% among films), against a bar of 10% and 69% for predicting no change", "least_change_taken_as_resolved": "17%"}}}, "atoms_in_the_cell": {"Al": 7, "N": 15, "O": 50, "Si": 31}, "density_g_per_cm3": 2.476, "youngs_modulus_gpa": 98.874, "mean_coordination": 4.0, "mean_bond_length_angstrom": 1.682, "formation_energy_ev_per_atom": -2.452, "bulk_modulus_gpa": 58.681, "shear_modulus_gpa": 40.55, "failures": [], "structure_from_the_learned_potential": {"cubic_cell_side_angstrom": 11.18, "positions_angstrom": {"Al": [[1.984, 1.204, 6.248], [5.386, 1.407, 1.626], [1.373, 4.109, 0.273], [9.814, 10.126, 2.392], [0.673, 5.76, 3.507], [7.234, 4.085, 3.024], [0.356, 8.254, 4.249]], "N": [[1.702, 7.228, 3.37], [1.142, 0.091, 7.43], [6.229, 2.472, 6.909], [4.598, 3.05, 9.137], [3.552, 10.759, 9.269], [4.369, 1.299, 0.065], [3.73, 7.919, 5.365], [0.105, 2.712, 1.358], [5.811, 4.82, 11.086], [2.072, 1.886, 9.51], [4.459, 0.205, 2.689], [3.239, 3.736, 0.452], [0.753, 10.434, 9.716], [4.197, 5.739, 9.05], [1.516, 4.456, 9.344]], "O": [[5.6, 3.148, 2.047], [5.147, 9.653, 7.188], [6.546, 3.867, 4.58], [3.92, 10.522, 5.129], [4.883, 1.828, 4.715], [8.579, 3.95, 6.98], [2.416, 7.112, 9.845], [10.428, 6.846, 4.036], [9.33, 6.476, 7.842], [8.285, 10.563, 3.516], [0.723, 8.441, 0.544], [7.204, 7.192, 0.679], [9.653, 1.305, 10.792], [4.568, 7.177, 0.333], [10.771, 4.857, 6.285], [9.822, 6.866, 0.762], [0.011, 10.91, 1.052], [10.866, 2.814, 4.402], [7.502, 1.451, 4.559], [9.713, 0.241, 8.354], [1.513, 4.659, 4.602], [6.71, 4.569, 8.577], [0.993, 5.738, 0.692], [3.874, 8.704, 2.711], [2.762, 8.794, 7.68], [1.001, 8.214, 5.858], [2.472, 10.464, 0.524], [8.473, 6.019, 5.457], [8.726, 8.115, 9.906], [3.549, 1.512, 7.073], [7.056, 1.029, 1.861], [5.22, 5.577, 2.126], [11.068, 6.987, 9.685], [8.689, 2.933, 2.821], [6.277, 9.27, 4.982], [2.37, 1.214, 4.561], [8.046, 5.604, 2.915], [8.919, 9.264, 1.164], [8.091, 2.256, 8.907], [2.186, 6.28, 7.275], [4.937, 9.923, 0.483], [10.952, 9.648, 3.54], [10.39, 8.944, 7.974], [10.669, 4.801, 2.721], [4.799, 8.406, 9.347], [6.323, 9.242, 2.425], [1.219, 2.879, 6.772], [9.623, 0.811, 2.315], [10.699, 2.665, 8.793], [8.232, 8.046, 3.794]], "Si": [[2.438, 5.78, 8.818], [3.865, 10.904, 10.963], [3.508, 2.488, 10.412], [8.638, 7.914, 0.362], [8.797, 6.553, 3.967], [5.355, 4.593, 9.459], [11.011, 10.421, 8.262], [4.758, 2.279, 7.671], [8.107, 1.1, 3.056], [4.744, 4.245, 1.162], [4.039, 7.162, 10.007], [4.072, 9.435, 8.362], [0.139, 6.971, 0.124], [0.498, 3.791, 5.47], [3.142, 7.804, 3.775], [5.877, 6.331, 0.779], [0.995, 9.963, 0.131], [4.866, 9.844, 2.109], [3.856, 0.673, 4.196], [1.082, 3.026, 8.583], [10.533, 1.257, 0.96], [10.409, 3.255, 2.823], [4.816, 9.302, 5.647], [2.355, 7.734, 6.53], [6.319, 2.4, 5.148], [7.265, 9.297, 3.708], [9.291, 5.373, 6.669], [9.539, 1.602, 9.209], [7.434, 3.31, 7.871], [1.972, 0.219, 8.949], [9.86, 7.645, 8.829]]}}, "structure_relaxed_by_dft": {"cubic_cell_side_angstrom": 11.154, "positions_angstrom": {"Al": [[1.965, 1.208, 6.229], [5.383, 1.406, 1.617], [1.355, 4.086, 0.301], [9.815, 10.124, 2.378], [0.682, 5.743, 3.471], [7.193, 4.074, 3.002], [0.37, 8.227, 4.226]], "N": [[1.716, 7.208, 3.342], [1.134, 0.094, 7.413], [6.208, 2.458, 6.897], [4.571, 3.053, 9.119], [3.557, 10.75, 9.232], [4.37, 1.301, 0.062], [3.733, 7.879, 5.354], [0.12, 2.718, 1.353], [5.788, 4.821, 11.071], [2.056, 1.885, 9.5], [4.444, 0.2, 2.672], [3.223, 3.724, 0.475], [0.756, 10.395, 9.689], [4.17, 5.732, 9.047], [1.495, 4.455, 9.35]], "O": [[5.616, 3.149, 2.042], [5.157, 9.642, 7.164], [6.523, 3.863, 4.569], [3.9, 10.484, 5.109], [4.861, 1.823, 4.697], [8.561, 3.926, 6.954], [2.39, 7.119, 9.841], [10.418, 6.831, 4.003], [9.293, 6.444, 7.829], [8.297, 10.549, 3.518], [0.71, 8.42, 0.562], [7.173, 7.201, 0.698], [9.631, 1.299, 10.771], [4.543, 7.171, 0.348], [10.756, 4.852, 6.262], [9.783, 6.851, 0.781], [0.026, 10.891, 1.054], [10.834, 2.783, 4.399], [7.479, 1.441, 4.554], [9.68, 0.228, 8.338], [1.519, 4.632, 4.569], [6.691, 4.567, 8.554], [0.981, 5.72, 0.729], [3.916, 8.663, 2.712], [2.768, 8.779, 7.657], [1.004, 8.201, 5.837], [2.483, 10.429, 0.506], [8.463, 5.996, 5.421], [8.694, 8.092, 9.884], [3.529, 1.511, 7.046], [7.045, 1.016, 1.851], [5.186, 5.574, 2.143], [11.027, 6.952, 9.679], [8.66, 2.921, 2.821], [6.273, 9.252, 4.96], [2.345, 1.206, 4.537], [8.008, 5.59, 2.883], [8.913, 9.268, 1.152], [8.054, 2.252, 8.903], [2.166, 6.264, 7.267], [4.952, 9.9, 0.469], [10.949, 9.626, 3.52], [10.366, 8.906, 7.955], [10.616, 4.785, 2.738], [4.793, 8.391, 9.329], [6.342, 9.242, 2.405], [1.213, 2.88, 6.759], [9.617, 0.825, 2.308], [10.659, 2.658, 8.764], [8.233, 8.027, 3.768]], "Si": [[2.412, 5.78, 8.816], [3.876, 10.88, 10.926], [3.492, 2.486, 10.399], [8.61, 7.91, 0.368], [8.787, 6.529, 3.929], [5.337, 4.592, 9.441], [10.985, 10.388, 8.235], [4.735, 2.268, 7.663], [8.095, 1.105, 3.05], [4.726, 4.239, 1.174], [4.016, 7.158, 9.995], [4.08, 9.422, 8.336], [0.13, 6.949, 0.144], [0.5, 3.778, 5.452], [3.156, 7.769, 3.759], [5.854, 6.328, 0.792], [0.998, 9.934, 0.129], [4.877, 9.821, 2.095], [3.837, 0.663, 4.177], [1.067, 3.028, 8.58], [10.527, 1.263, 0.952], [10.379, 3.235, 2.821], [4.813, 9.273, 5.629], [2.353, 7.712, 6.516], [6.294, 2.395, 5.138], [7.273, 9.282, 3.696], [9.268, 5.352, 6.644], [9.504, 1.592, 9.187], [7.412, 3.303, 7.852], [1.967, 0.221, 8.927], [9.829, 7.615, 8.81]]}}, "run_times": ["melt and quench on the learned potential PET-MAD-S 1.6 (with VASP's single points, to correct its pressure), 6 runs (98 to 103 atoms): 5,255 to 7,282 s each on 4 vCPUs (AMD EPYC, Intel Xeon).", "r²SCAN+rVV10 relaxation in VASP, 6 runs (98 to 103 atoms): 267 to 547 s each on 16 vCPUs (AMD EPYC, Intel Xeon).", "r²SCAN response to a field in VASP, 4 runs (98 to 103 atoms): 703 to 1,832 s each on 16 vCPUs (AMD EPYC, Intel Xeon).", "r²SCAN response to a field in VASP (again, by damped steps, as the Born charges had missed their sum rule) (103 atoms): 1,991 s on 16 vCPUs (AMD EPYC).", "r²SCAN+rVV10 force constants in VASP, 4 runs (98 to 103 atoms): 446 to 771 s each on 16 vCPUs (AMD EPYC).", "r²SCAN+rVV10 elastic constants in VASP, 6 runs (98 to 103 atoms): 616 to 1,513 s each on 16 vCPUs (AMD EPYC, Intel Xeon).", "HSE06 levels in VASP, 4 runs (98 to 103 atoms): 114 to 153 s each on 16 vCPUs (AMD EPYC, Intel Xeon).", "r²SCAN optical spectrum in VASP, 4 runs (98 to 103 atoms): 319 to 822 s each on 16 vCPUs (AMD EPYC, Intel Xeon)."]}